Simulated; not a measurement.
{"formula": "Cu2CdGeSe2S2", "space_group": "Fmm2", "property": "point defect", "of": {"defect": "Cd vacancy"}, "method": {"name": "r²SCAN supercell at one k-point, searched from several starting structures in PBEsol, corrected for its size, and set against HSE06's band edges", "program": "VASP 6.6.1, with our DFT code for the band edges and the permittivity, and pydefect 0.10.1 for the correction"}, "notes": ["Charges from +2 to −2 were calculated, in a supercell of 48 atoms whose images lie 10.4 Å apart. There, at one mean-value k-point, away from Γ, VASP relaxed 17 defect structures with PBEsol, and then, with r²SCAN, the best at each charge that the defect held. A relaxation stops, often at its first step in the second functional, once it is predicted to gain under 4 meV more in the first or 8 meV in the second, and that gain is counted. One that runs out of steps may have up to 50 meV left. The size correction (after Kumagai and Oba) uses a static permittivity of 11.3 to 11.8 by axis, from our DFT code's perturbation theory with r²SCAN. That functional gives this crystal a direct gap of only 0.48 eV, so the permittivity is a rough one, from a coarse k-mesh that avoids the points of high symmetry.", "At a charge of 0 or above, the vacancy's holes can bond the anions around it in many ways. So further starting structures brought those anions together, or moved one towards the empty site. The most promising new structures, if any, were also relaxed in r²SCAN, and count where it finds them clearly lower. A still lower one isn't ruled out.", "Only the nearest neighbours are listed, so longer bonds may be left out.", "The remaining notes are on the crystal's structure and ground state.", "r²SCAN puts Cu's and Ag's filled d levels too high, so such a compound's gap is typically 0.6 to 1.1 eV too narrow, and can close."], "values": {"host_band_gap_eV": 1.22, "stable_charges": [0, -1, -2], "transition_levels": [{"charges": "0/-1", "above_valence_band_eV": 0.05, "below_conduction_band_eV": 1.17, "kind": "shallow acceptor"}, {"charges": "-1/-2", "above_valence_band_eV": 0.21, "below_conduction_band_eV": 1.01, "kind": "shallow acceptor"}], "formation_energy_with_fermi_level_at_valence_band_top_eV": {"0": 2.01, "-1": 2.06, "-2": 2.27}, "formation_energy_with_fermi_level_in_mid_gap_eV": 1.05, "growth_for_these_energies": {"favours_the_defect": "most", "chemical_potentials_from_elements_at_0_K_eV": {"Cd": -1.05}, "in_equilibrium_with": ["the phases into which the crystal would decompose, in its place", "elemental Ge", "solid CdSe from the Materials Project", "solid GeSe₂ from the Materials Project"]}}, "structure": {"cell": {"a": 7.944, "b": 7.976, "c": 10.792}, "sites": [["Cu", "8b", 0.25, 0.25, 0], ["Cd", "4a", 0, 0, 0.228], ["Ge", "4a", 0, 0, 0.7329], ["Se", "8c", 0, 0.2324, 0.8714], ["S", "8d", 0.2248, 0, 0.6024]], "relaxed_in": "r²SCAN", "starting_structure": "a calculated one from the Open Quantum Materials Database"}, "ground_state": {"method": "r²SCAN", "program": "our DFT code", "energy_above_hull_meV_per_atom": 16, "magnetic_order": "none"}, "notes_on_the_results": {"notes": ["Aligned by the mean electrostatic potential, HSE06's valence-band top lies 0.59 eV below r²SCAN's, and its conduction-band bottom 0.14 eV above r²SCAN's, whose gap is 0.49 eV with the supercell's settings. Unless it is said below, a deep level stays put while those edges move, so its depth changes by that edge's shift.", "The level (0/−1) is shallow: no deeper state of its hole was found by a search that began in PBEsol, and a hydrogen-like model with a calculated band mass of 0.51 free-electron masses binds it by roughly 0.052 eV. The level (−1/−2) is shallow: no deeper state of its hole was found by a search that began in PBEsol, and a hydrogen-like model with a calculated band mass of 0.51 free-electron masses binds it by roughly 0.21 eV.", "At a charge of −2, its 2 nearest S (at first 2.57 Å away) move about 0.1 Å inwards, and its 2 nearest Se (at first 2.64 Å away) move about 0.25 Å inwards.", "At a charge of 0 it or the atoms near it can rearrange, but the best such structure that was found misses being stable by 0.01 eV where it comes nearest: one Se atom nearby moves 1.0 Å towards the site, and then has 1 S at 2.32 Å, 1 Cu at 2.45 Å and 1 Ge at 2.50 Å.", "These energies put the crystal 16 meV per atom above its competing phases of other formulas, which is within the functional's error, so it is taken as level with them, which narrows the chemical potentials' range or fixes them.", "With the Fermi level less than 0.08 eV below the conduction-band bottom its energy is below zero, so it would form until it had pushed the Fermi level back."], "on_the_method": {"known_error": "This sort of defect wasn't checked systematically, but donors' levels deeper than 0.1 eV were 0.4 eV from measured ones on average, and anion vacancies' 0.6 eV; formation energies were 0.5 eV off for Schottky and Frenkel pairs, nearly all in halides, and a like calculation of neutral oxygen vacancies was 0.8 eV off."}}, "run_times": {"this_property": ["Our DFT code, r²SCAN single point (8 atoms, 4×4×4 k-mesh): 10 s on 4 vCPUs (Intel Xeon).", "Our DFT code, HSE06 single point with band energies (8 atoms, 5×5×5 k-mesh, bands at 2 k-points): 1.7 min on 16 vCPUs (Intel Xeon).", "Our DFT code, r²SCAN single point with band energies (8 atoms, 5×5×5 k-mesh, bands at 4 k-points): 13 s on 4 vCPUs (Intel Xeon).", "Our DFT code, r²SCAN DFPT permittivity and Born charges with their ground state (8 atoms, 4×4×4 k-mesh): 14 min on 4 vCPUs (Intel Xeon).", "Our DFT code, r²SCAN DFPT Γ-point phonons with their ground state (8 atoms, 4×4×4 k-mesh): 67 s on 16 vCPUs (Intel Xeon).", "pydefect, finite-size charge corrections, 12 runs: 2 s each on 4 vCPUs, summing to 24 s.", "Its runs, timed or not, include those on the perfect crystal, and any on an element, but not those behind its hull of competing phases."]}}